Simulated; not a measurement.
{"formula": "Ag3SbS4", "space_group": "Pmn2_1", "property": "Bader charges", "method": {"name": "r²SCAN, with Bader's analysis of the density", "program": "our DFT code", "known_error": "In our tests on over 100 crystals, our DFT code's and VASP's mean charges of an element differed by 0.01 e in the median, and by about 0.3 e at most, in perchlorates, where our DFT code's match a calculation with all the electrons."}, "notes": ["A Bader charge is not an oxidation state: in a salt it's usually smaller, and in an alloy it also counts how the atoms share the space.", "Our own script averages the atoms' charges, and gives any maximum of the density on a bond between two like atoms of a non-metal or metalloid to those atoms.", "The values leave out spin–orbit coupling.", "The remaining notes are on the crystal's structure and ground state.", "r²SCAN puts Cu's and Ag's filled d levels too high, so such a compound's gap is typically 0.6 to 1.1 eV too narrow, and can close."], "values": {"mean_charges_e": {"Ag": 0.46, "Sb": 1.61, "S": -0.74}, "mean_basin_volumes_Å3": {"Ag": 22.5, "Sb": 19.6, "S": 26.7}}, "structure": {"cell": {"a": 8.063, "b": 7.106, "c": 6.762}, "sites": [["Ag", "2a", 0, 0.1532, 0], ["Ag", "4b", 0.2424, 0.3209, 0.4792], ["Sb", "2a", 0, 0.8233, 0.4928], ["S", "2a", 0, 0.1339, 0.6206], ["S", "2a", 0, 0.8206, 0.1428], ["S", "4b", 0.2404, 0.6618, 0.6065]], "relaxed_in": "r²SCAN", "starting_structure": "a calculated one from the Open Quantum Materials Database"}, "ground_state": {"method": "r²SCAN", "program": "our DFT code", "energy_above_hull_meV_per_atom": 9, "magnetic_order": "none"}, "run_times": {"this_property": ["Our DFT code, r²SCAN single point with Bader charges (16 atoms, 96 k-points): 34 s on 4 vCPUs (AMD EPYC)."]}}